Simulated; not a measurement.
{"series": "Core levels after adsorption of chlorinating gases on bare TiN(100)", "what_changes": "the gas", "about": "These values are gathered from the members' own records, and the series may have further members that aren't given here. A pair of members is compared in the methods that have both. The methods disagree on it if two put it in opposite orders, each by more than any stated margin, and it's otherwise too close to tell if one is within that margin. Signs are counted likewise. A percentage is null where the mean size is within the margin. Agreement between methods doesn't show that they're right.", "quantities": [{"quantity": "shift of the named atom's line from the free molecule's, in eV", "methods_and_checks": ["Plane-wave PAW DFT in VASP 6.6.1, as the difference of total energies with and without a core hole, corrected on a surface for the hole's periodic images. Each functional takes the same structure, which r²SCAN+rVV10 in our DFT code relaxed, mostly from a learned potential's proposal. Each element's binding energies are tied to one measured line, so the functionals' agreement on their size shows little, and it's their changes between members that test them. The runs have a frozen core, and on our test molecules r²SCAN's 2p shifts of Al, Si, P and S were on average 6 to 7% larger than all-electron PySCF's, by up to 0.6 eV, and some metals' were off by as large a share or more. A small shift whose initial- and final-state parts nearly cancel can be off by a larger one. A member with unlike atoms of an element gives the sort that its note names. Unless the quantity names an element, that atom can be of another element from one member to the next, as the one that binds comes first. Outside metals each face has its own zero, its vacuum level, so a change of binding energy between faces includes that of their potentials, and spectra wouldn't show it as it stands. Members can differ in their site and coverage, and their own records have the known errors."], "members": [{"member": "BCl3", "note": "1s of B in BCl3, bonded to 3 Cl, and to N of the surface; counted from free BCl3's B bonded to 3 Cl; its sort is unchecked against measurements", "r²SCAN": -4.34, "RPBE": -4.34, "PBEsol": -4.16}, {"member": "SOCl2", "note": "2p3/2 of Cl in SOCl2, bonded to Ti of the surface; counted from free SOCl2's Cl bonded to S; its own record has a doubt; its sort is unchecked against measurements", "r²SCAN": -5.47, "RPBE": -5.45, "PBEsol": -5.24}], "agreement": {"margin": 0.1, "all methods": {"on_each_member's_sign": {"agree": 2, "disagree": 0}, "on_each_pair's_order": {"agree": 1, "disagree": 0}}, "RPBE against r²SCAN": {"on_each_member's_sign": {"agree": 2, "disagree": 0}, "on_each_pair's_order": {"agree": 1, "disagree": 0}, "mean_difference": 0.01, "mean_absolute_difference_as_percent_of_the_mean_size": 0.2, "mean_absolute_difference_in_changes_between_members_as_percent_of_their_mean_size": 1.8}, "PBEsol against r²SCAN": {"on_each_member's_sign": {"agree": 2, "disagree": 0}, "on_each_pair's_order": {"agree": 1, "disagree": 0}, "mean_difference": 0.205, "mean_absolute_difference_as_percent_of_the_mean_size": 4.2, "mean_absolute_difference_in_changes_between_members_as_percent_of_their_mean_size": 4.4}}}, {"quantity": "Cl 2p3/2 binding energy from the Fermi level, in eV", "methods_and_checks": ["Plane-wave PAW DFT in VASP 6.6.1, as the difference of total energies with and without a core hole, corrected on a surface for the hole's periodic images. Each functional takes the same structure, which r²SCAN+rVV10 in our DFT code relaxed, mostly from a learned potential's proposal. Each element's binding energies are tied to one measured line, so the functionals' agreement on their size shows little, and it's their changes between members that test them. The runs have a frozen core, and on our test molecules r²SCAN's 2p shifts of Al, Si, P and S were on average 6 to 7% larger than all-electron PySCF's, by up to 0.6 eV, and some metals' were off by as large a share or more. A small shift whose initial- and final-state parts nearly cancel can be off by a larger one. A member with unlike atoms of an element gives the sort that its note names. Unless the quantity names an element, that atom can be of another element from one member to the next, as the one that binds comes first. Outside metals each face has its own zero, its vacuum level, so a change of binding energy between faces includes that of their potentials, and spectra wouldn't show it as it stands. Members can differ in their site and coverage, and their own records have the known errors."], "members": [{"member": "BCl3", "note": "2p3/2 of Cl in BCl3, bonded to B, and to Ti of the surface; its sort is unchecked against measurements", "r²SCAN": 200.17, "RPBE": 200.07, "PBEsol": 200.04}, {"member": "SOCl2", "note": "2p3/2 of Cl in SOCl2, bonded to Ti of the surface; its own record has a doubt; its sort is unchecked against measurements", "r²SCAN": 198.25, "RPBE": 198.25, "PBEsol": 198.28}], "agreement": {"margin": 0.1, "all methods": {"on_each_member's_sign": {"agree": 2, "disagree": 0}, "on_each_pair's_order": {"agree": 1, "disagree": 0}}, "RPBE against r²SCAN": {"on_each_member's_sign": {"agree": 2, "disagree": 0}, "on_each_pair's_order": {"agree": 1, "disagree": 0}, "mean_difference": -0.05, "mean_absolute_difference_as_percent_of_the_mean_size": 0.0, "mean_absolute_difference_in_changes_between_members_as_percent_of_their_mean_size": 5.2}, "PBEsol against r²SCAN": {"on_each_member's_sign": {"agree": 2, "disagree": 0}, "on_each_pair's_order": {"agree": 1, "disagree": 0}, "mean_difference": -0.05, "mean_absolute_difference_as_percent_of_the_mean_size": 0.0, "mean_absolute_difference_in_changes_between_members_as_percent_of_their_mean_size": 8.3}}}, {"quantity": "shift from the substrate's own line, of a surface atom that the species has changed, in eV", "methods_and_checks": ["Plane-wave PAW DFT in VASP 6.6.1, as the difference of total energies with and without a core hole, corrected on a surface for the hole's periodic images. Each functional takes the same structure, which r²SCAN+rVV10 in our DFT code relaxed, mostly from a learned potential's proposal. Each element's binding energies are tied to one measured line, so the functionals' agreement on their size shows little, and it's their changes between members that test them. The runs have a frozen core, and on our test molecules r²SCAN's 2p shifts of Al, Si, P and S were on average 6 to 7% larger than all-electron PySCF's, by up to 0.6 eV, and some metals' were off by as large a share or more. A small shift whose initial- and final-state parts nearly cancel can be off by a larger one. A member with unlike atoms of an element gives the sort that its note names. Unless the quantity names an element, that atom can be of another element from one member to the next, as the one that binds comes first. Outside metals each face has its own zero, its vacuum level, so a change of binding energy between faces includes that of their potentials, and spectra wouldn't show it as it stands. Members can differ in their site and coverage, and their own records have the known errors."], "members": [{"member": "BCl3", "note": "2p3/2 of surface Ti bonded to 5 N, and to Cl of the species; its sort is unchecked against measurements", "r²SCAN": 0.05, "RPBE": 0.03, "PBEsol": 0.03}, {"member": "SOCl2", "note": "2p3/2 of surface Ti bonded to 5 N, and to O of the species; its own record has a doubt; its sort is unchecked against measurements", "r²SCAN": 0.48, "RPBE": 0.39, "PBEsol": 0.37}], "agreement": {"margin": 0.1, "all methods": {"on_each_member's_sign": {"agree": 1, "disagree": 0, "too_close_to_tell": 1}, "on_each_pair's_order": {"agree": 1, "disagree": 0}}, "RPBE against r²SCAN": {"on_each_member's_sign": {"agree": 1, "disagree": 0, "too_close_to_tell": 1}, "on_each_pair's_order": {"agree": 1, "disagree": 0}, "mean_difference": -0.055, "mean_absolute_difference_as_percent_of_the_mean_size": 20.8, "mean_absolute_difference_in_changes_between_members_as_percent_of_their_mean_size": 16.3}, "PBEsol against r²SCAN": {"on_each_member's_sign": {"agree": 1, "disagree": 0, "too_close_to_tell": 1}, "on_each_pair's_order": {"agree": 1, "disagree": 0}, "mean_difference": -0.065, "mean_absolute_difference_as_percent_of_the_mean_size": 24.5, "mean_absolute_difference_in_changes_between_members_as_percent_of_their_mean_size": 20.9}}}]}